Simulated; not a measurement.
{"reaction": "SiMeF3 → SiF3 + Me", "what": "Loss of Me from trifluoro(methyl)silane as a radical, in the gas", "ligands": {"Me": "methyl"}, "about": "Each species is calculated as one uncharged molecule in vacuum, in its lowest form found, whatever its form in a real solid, liquid or vapour. Molecules are chosen to fill series, and some have never been made.", "series": ["Loss of Me from MMeF3 as a radical, in the gas", "Loss of X from SiF3X as a radical, in the gas", "Loss of Me from SiMeZ3 as a radical, in the gas", "Loss of Me from SiMeₙF₄₋ₙ as a radical, in the gas"], "method": {"program": "The DFT code, in Gaussian basis sets, with all electrons and scalar relativity (X2C).", "structures": "Shapes, conformers and spins were searched with the learned potential OrbMol-v2. The lowest few of each spin were then relaxed in PBE0-D3(BJ), which also gave the harmonic vibrations. That used x2c-TZVPPall on C and H, and the energies' basis on other atoms.", "energies": "Single points on those structures, each with a search for lower electronic states, in x2c-TZVPPall (quadruple zeta from K on) with added diffuse functions, and with no counterpoise correction. Open shells are unrestricted, and so is a singlet where that lowers it. Each species has the spin that is lowest in ωB97M-V, which is the main method. ωB97M(2) is a double hybrid.", "CCSD(T)": "On restricted Hartree–Fock orbitals, in x2c-TZVPPall, plus MP2's change on going to x2c-QZVPPall with added diffuse functions. Hf to Hg instead have cc-pwCVTZ-PP and cc-pwCVQZ-PP, with core potentials. The valence is correlated, with any shells just under it, and the rest is frozen. It isn't extrapolated to a complete basis.", "thermal_terms": "An ideal gas at 1 bar, of rigid rotors with PBE0-D3(BJ)'s unscaled harmonic vibrations. The entropy of modes under about 100 cm⁻¹ is damped by Grimme's formula. Only one conformer counts, so entropies and free energies of floppy molecules are rough. All the methods share these terms, and the spin–orbit shift.", "charges_and_bond_orders": "Intrinsic charges and spin populations come from the DFT code's own form of intrinsic atomic orbitals, and bond orders are Wiberg–Mayer indices in similar orbitals.", "spin_orbit_coupling": "Only degenerate radicals' first-order lowering is counted, from their PBE0 orbitals, or for a free atom from the DFT code's built-in PBE atom."}, "check_against_measurements": "On 36 measured main-group bond enthalpies (nearly all to H, halogens or alkyls, and none of them to Ga or In), ωB97M-V is off by a mean of 10 kJ/mol (3.1%), and passes the marks that were set beforehand. Its changes between like molecules are 18% off, and 40 of the 40 clear ones have the right sign. The other methods' mean errors are PBE0-D3(BJ) 4.7% on 39, r²SCAN-D4 5.4% on 39, ωB97M(2) 3.3%, CCSD(T) 3.3% on 38. Cases that the two ωB97M functionals were probably fitted to don't count for those.", "check_of_the_search": "Of 139 random reactions that were searched again, with 2.5 times the effort and other random starts, 0 of 263 species and 2 of 32 saddles came out over 4 kJ/mol lower. The largest fall in a barrier was 41 kJ/mol (13%). The reaction enthalpies moved by a mean of 0.1 kJ/mol (0.04%). That leaves out 1 whose repeat hadn't ended.", "products_less_reactants": {"enthalpy_at_298_K_kJ_per_mol": {"ωB97M-V": 435.6, "PBE0-D3(BJ)": 414.7, "r²SCAN-D4": 398.3, "ωB97M(2)": 431.2, "CCSD(T)": 426.6}, "agreement": "The 5 values agree on its sign. They span 37 kJ/mol, or 9% of ωB97M-V's.", "its_parts_kJ_per_mol": {"ωB97M-V electronic energy": 451.3, "spin–orbit shift": 0.0, "PBE0-D3(BJ) zero-point energy": -21.1, "heating to 298 K": 5.4}, "PBE0-D3(BJ)_entropy_at_298_K_J_per_mol_K": 163, "ωB97M-V_Gibbs_energy_at_1_bar_kJ_per_mol": {"298 K": 387, "500 K": 354, "700 K": 321}, "D3(BJ)_dispersion's_part_of_PBE0's_value_kJ_per_mol": 5.1}, "the_broken_bond_in_PBE0-D3(BJ)": {"ligand": "Me", "distances_Å": {"Si–C": 1.827}, "bond_order": 0.87, "relaxed_force_constant_N_per_m": 335, "ligand's_intrinsic_charge_e": -0.29, "ligand's_Bader_charge_e": -0.66, "electronic_energy_to_part_the_unrelaxed_fragments_kJ_per_mol": 464, "their_relaxation_afterwards_kJ_per_mol": {"the rest": 0, "the ligand": -34}}, "ceilings_on_the_rate": {"method": "A rough ceiling, as no path was searched: the equilibrium constant, times the rate at which the two products would rejoin if every collision of hard spheres 5 Å across did so, and at most kT/h. A barrier to rejoining, a change of spin or the need to line up makes the real rate lower, perhaps by powers of ten. It's the forward rate alone, in the high-pressure limit, so a small molecule at a reactor's pressure can be far slower, and a surface far faster. The rates aren't checked against measurements, and an error of 10 kJ/mol changes one 8-fold at 300 °C. The methods share their entropies, whose error can be tenfold too, and isn't in the spread.", "200 °C": {"log10_of_the_rate_per_s": {"ωB97M-V": -29.5, "PBE0-D3(BJ)": -27.2, "r²SCAN-D4": -25.4, "ωB97M(2)": -29.0, "CCSD(T)": -28.5}, "spread_across_methods_in_powers_of_ten": 4.1, "in_ωB97M-V": {"set_by": "the products' parting", "ΔH_kJ_per_mol": 436, "log10_of_the_prefactor_of_exp(−ΔH/RT)_per_s": 18.6}}, "300 °C": {"log10_of_the_rate_per_s": {"ωB97M-V": -21.2, "PBE0-D3(BJ)": -19.2, "r²SCAN-D4": -17.7, "ωB97M(2)": -20.7, "CCSD(T)": -20.3}, "spread_across_methods_in_powers_of_ten": 3.4, "in_ωB97M-V": {"set_by": "the products' parting", "ΔH_kJ_per_mol": 436, "log10_of_the_prefactor_of_exp(−ΔH/RT)_per_s": 18.5}}, "400 °C": {"log10_of_the_rate_per_s": {"ωB97M-V": -15.3, "PBE0-D3(BJ)": -13.7, "r²SCAN-D4": -12.4, "ωB97M(2)": -14.9, "CCSD(T)": -14.6}, "spread_across_methods_in_powers_of_ten": 2.9, "in_ωB97M-V": {"set_by": "the products' parting", "ΔH_kJ_per_mol": 435, "log10_of_the_prefactor_of_exp(−ΔH/RT)_per_s": 18.5}}}, "species": [{"species": "SiMeF3", "name": "trifluoro(methyl)silane", "formula": "CH3F3Si", "spin": "singlet", "starts_relaxed": {"by the learned potential": 16, "by DFT, until clearly higher": 3}, "in_PBE0-D3(BJ)": {"bonds_to_the_centre": [{"ligand": "Me", "count": 1, "distances_Å": {"Si–C": 1.827}, "bond_order": 0.87, "relaxed_force_constant_N_per_m": 335, "ligand's_intrinsic_charge_e": -0.29}, {"ligand": "F", "count": 3, "distances_Å": {"Si–F": 1.579}, "bond_order": 0.68, "relaxed_force_constant_N_per_m": 570, "ligand's_intrinsic_charge_e": -0.55}], "angles_degrees": {"C–Si–F": [112], "F–Si–F": [107]}, "centre's_charge_e": {"intrinsic": 1.95, "Bader": 3.21}, "dipole_moment_D": 2.43, "highest_filled_level_eV": -10.46, "orbital_gap_eV": 10.09, "zero_point_energy_kJ_per_mol": 121.4, "entropy_at_298_K_J_per_mol_K": 315, "strongest_harmonic_infrared_bands_[cm⁻¹,km/mol]": [[322, 29], [380, 61], [901, 182], [979, 450], [1300, 48]], "atoms_Å": "Si 0.000 0.000 0.000; C -1.111 0.527 1.351; H -1.579 -0.339 1.821; H -1.898 1.178 0.967; H -0.553 1.073 2.113; F 0.693 1.232 -0.702; F 1.152 -0.944 0.524; F -0.777 -0.795 -1.121"}}, {"species": "SiF3", "name": "silicon trifluoride", "formula": "F3Si", "spin": "doublet", "⟨S²⟩_in_ωB97M-V": 0.751, "starts_relaxed": {"by the learned potential": 16, "by DFT, until clearly higher": 3}, "in_PBE0-D3(BJ)": {"bonds_to_the_centre": [{"ligand": "F", "count": 3, "distances_Å": {"Si–F": 1.581}, "bond_order": 0.73, "relaxed_force_constant_N_per_m": 555, "ligand's_intrinsic_charge_e": -0.54}], "angles_degrees": {"F–Si–F": [108]}, "centre's_charge_e": {"intrinsic": 1.63, "Bader": 2.55}, "centre's_intrinsic_spin_population": 0.83, "dipole_moment_D": 1.11, "highest_filled_level_eV": -7.92, "orbital_gap_eV": 4.48, "zero_point_energy_kJ_per_mol": 22.1, "entropy_at_298_K_J_per_mol_K": 283, "strongest_harmonic_infrared_bands_[cm⁻¹,km/mol]": [[282, 20], [399, 58], [826, 75], [954, 371]], "atoms_Å": "Si 0.000 0.000 0.000; F -1.015 0.765 0.940; F -0.079 0.652 -1.438; F 1.459 0.234 0.562"}}, {"species": "Me", "name": "methyl radical", "formula": "CH3", "smiles": "[CH3]", "spin": "doublet", "⟨S²⟩_in_ωB97M-V": 0.753}], "run_times": ["search over shapes, conformers and spins, with the learned potential OrbMol-v2, 3 runs (4 to 8 atoms): 14 to 37 s each on 4 vCPUs (AMD EPYC).", "PBE0-D3(BJ) relaxations and vibrations, in the DFT code, 3 runs (4 to 8 atoms): 14 to 89 s each on 4 vCPUs (AMD EPYC, Intel Xeon).", "single points in four functionals, with PBE0's charges and bond orders, in the DFT code, 3 runs (4 to 8 atoms): 13 to 55 s each on 4 vCPUs (AMD EPYC).", "CCSD(T) in a triple-zeta basis, and MP2 in a quadruple-zeta one, in the DFT code (8 atoms): 39 s on 8 vCPUs (AMD EPYC).", "CCSD(T) in a triple-zeta basis, and MP2 in a quadruple-zeta one, in the DFT code, 2 runs (4 atoms): 4 to 16 s each on 4 vCPUs (AMD EPYC).", "PBE0-D3(BJ) single points of the two unrelaxed fragments, in the DFT code (4 atoms): 8 s on 4 vCPUs (AMD EPYC)."]}